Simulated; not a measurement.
{"formula": "K2GdF5", "space_group": "Pnma", "property": "lattice thermal conductivity", "of": {"temperature_K": 600}, "method": {"name": "the phonons' Boltzmann equation with three-phonon, four-phonon and isotope scattering but none by spins, and wave-like tunnelling between branches, on forces from r²SCAN", "program": "The DFT code, phono3py 4.13 and FourPhonon 1.3, with our own scripts for the force constants", "known_error": "In our tests near 300 K, some in PBEsol, crystals that were too anharmonic for this method or had imaginary modes came out at 0.3 to 4 times the measured value."}, "notes": ["The crystal is taken as perfectly ordered, and any mixing of its elements on one kind of site, as in a solid solution, would usually lower the conductivity, and greatly if their masses differ widely.", "The forces are those of the antiferromagnetic state that was calculated, at 0 K. Heat that the spins carry is left out, and so is their scattering of phonons. That scattering would lower the lattice's part, above all where the spins are disordered. In our test at 300 K, MnF₂, MnO and MnTe, and NiO and Fe₂O₃ with a U, came out at 0.7 to 1.4 times their measured conductivities, but Cr₂O₃ at 3.4 times.", "An element's sites are numbered in the order in which the structure lists them.", "Wavevectors q are in the reciprocal axes of the conventional cell.", "The remaining notes are on the crystal's structure and ground state.", "The gap of a halide in r²SCAN is typically 25 to 35% too narrow, by our tests.", "r²SCAN can choose the wrong magnetic order, or give one to a crystal that really has none."], "caution": "Some of these results are doubtful; see the notes after them.", "structure": {"cell": {"a": 10.749, "b": 7.357, "c": 6.59}, "sites": [["K", "8d", 0.1711, 0.0035, 0.0341], ["Gd", "4c", 0.0034, 0.25, 0.5665], ["F", "4c", 0.0111, 0.25, 0.9037], ["F", "4c", 0.17, 0.25, 0.3652], ["F", "4c", 0.303, 0.25, 0.8344], ["F", "8d", 0.079, 0.5343, 0.6493]], "relaxed_in": "r²SCAN", "starting_structure": "a calculated one from the Materials Project"}, "values": {"conductivity_W_per_m_K": null}, "ground_state": {"method": "r²SCAN", "program": "dft", "energy_above_hull_meV_per_atom": 0, "magnetic_order": "antiferromagnetic", "kind_of_order_is_decided_in_this_method": false}, "notes_on_the_results": {"notes": ["The conductivity isn't settled, since in displacements as large as thermal motion's at 600 K the cubic forces are 33.0% of the harmonic ones, and we trust force constants of the lattice at rest only up to 30%. The fitted force constants give no imaginary phonon.", "Its phonons' widths are on average 13.9% of their frequencies, where we trust this perturbation theory only up to 8%. Without four-phonon scattering, whose calculated rates are unsure once they are so high, the mean width would be 8.5%. The solution itself came to 0.77 W/(m K), as a mean over directions. That and the figures below may be far off, and count as no values. In our tests, crystals that were too anharmonic mostly came out at 0.4 to 0.9 times their measured conductivities, but CuI at 4 times. The force constants were fitted to the forces in 46 randomly displaced supercells, with Born charges found by perturbation theory with PBEsol, on the crystal as relaxed in that.", "By direction, the solution came to 0.68 W/(m K) along a, 0.95 along b and 0.67 along c.", "The heat capacity is 2.48 MJ/(m³ K). In displacements as large as classical thermal motion's, the cubic forces are 33% of the harmonic ones. The strongest bonds set that figure, which says little of a loosely held atom. Over all the modes, most of which carry little heat, the phonons' widths are on average 13.9% of their frequencies, and would be 8.5% without four-phonon scattering. Four-phonon collisions make 19% of the scattering of those that carry the heat.", "Half of the heat is carried by phonons below 42 cm⁻¹, and nine tenths below 158, in a spectrum that reaches 443. Half is carried by free paths of over 4.7 nm, in modes that hold 0.59% of the heat capacity. Half is carried by phonons that are faster than 2.0 km/s, and half by those that live longer than 2.0 ps. These medians follow whichever modes still carry the heat, so more scattering can raise them.", "By frequency, in steps of 50 cm⁻¹ from zero, the shares of the heat are 64, 21, 4, 2, 1, 1 and 1%, with 5% above 350. By branch, counted from the lowest at each wavevector, the first 6 carry 26, 20, 22, 4, 4 and 2%, and the other 90 together 23%.", "These are the 8 modes with the largest shares of the heat on this mesh of 175 wavevectors, each with its number of equivalent wavevectors, its frequency, speed and lifetime, and their joint share: branch 3 at q = (0, 1/5, 0), ×2, 42 cm⁻¹, 4.4 km/s, 4.5 ps, 4.8%; branch 3 at q = (1/5, 0, 0), ×2, 23 cm⁻¹, 3.5 km/s, 9.1 ps, 3.7%; branch 1 at q = (1/5, 0, 0), ×2, 12 cm⁻¹, 2.0 km/s, 24 ps, 3.1%; branch 1 at q = (0, 0, 1/7), ×2, 14 cm⁻¹, 1.9 km/s, 19 ps, 3.0%; branch 3 at q = (0, 0, 1/7), ×2, 26 cm⁻¹, 3.5 km/s, 5.1 ps, 2.7%; branch 1 at q = (1/5, 1/5, 1/7), ×8, 28 cm⁻¹, 2.0 km/s, 4.5 ps, 2.6%; branch 3 at q = (1/5, 1/5, 0), ×4, 47 cm⁻¹, 4.1 km/s, 1.8 ps, 2.5%; branch 2 at q = (1/5, 1/5, 0), ×4, 25 cm⁻¹, 2.1 km/s, 6.3 ps, 2.4%. The modes nearest Γ also stand for the longer waves that the mesh misses, so their shares, and those of the lowest frequencies, depend on the mesh. The four-phonon rates are sampled at random, so the lifetime and share of a mode that is scattered mostly that way can be far off.", "It would be 13% higher without four-phonon scattering, the same with one isotope of each element, and the same by relaxation times, which treat every collision as resisting the flow. Tunnelling between modes gives 51% of it, or 0.39 W/(m K), which is left out of the shares of the heat above. Our own correction for the longest sound waves, which phono3py's mesh samples poorly, gives 8% of the conductivity. In grains of 100 nm, whose walls scatter every phonon, it is 0.73 W/(m K), or 95% as much. That includes 0.39 W/(m K) of tunnelling, which was calculated again with the walls' scattering added to the modes' widths. Of the heat in those grains, tunnelling aside, half is carried below 43 cm⁻¹ and nine tenths below 180, and the lowest three branches carry 64%. With tunnelling, the conductivity within such a grain is 0.64 W/(m K) along a, 0.92 along b and 0.63 along c. Tunnelling isn't calculated again for the mean values without four-phonon scattering and with one isotope of each element, but is held at 0.39 W/(m K).", "By the fitted force constants, the lowest optical mode at Γ is 55 cm⁻¹, moving the atoms mostly along c, with 65% of its kinetic energy on Gd and 28% on F (15% on F4); and the lowest mode of the waves that double the cell, at q = (1/2, 0, 0), is 31 cm⁻¹, moving the atoms mostly along c, with 49% of its kinetic energy on Gd, 28% on F (13% on F4) and 22% on K. Under 40 cm⁻¹ the fit can be off by tens of cm⁻¹, and can hide a weak instability. A mode can be low because its atoms are heavy, so these shares needn't show which atom is held most loosely.", "At 600 K its phonons are strongly damped. Heat then also shifts their frequencies, which is left out, and can change the value by a third or more.", "A separate calculation of its harmonic spectrum, by frozen waves, found no imaginary mode at its own wavevectors.", "The remaining notes are on the crystal's structure and ground state.", "The magnetic order is undecided, since the lowest states are too close to rank with confidence."]}, "run_times": {"this_property": ["Drawing of randomly displaced supercells: 2 s on 4 vCPUs (AMD EPYC).", "r²SCAN single point, 50 runs (spin-polarised): from 19 s (96 atoms, 2 k-points) to 2.5 min (160 atoms, 6 k-points) on 16 vCPUs (AMD EPYC), summing to 42 min.", "PBEsol single point (32 atoms, 24 k-points, spin-polarised): 49 s on 4 vCPUs (AMD EPYC).", "PBEsol single point (32 atoms, 90 k-points, spin-polarised): 37 s on 16 vCPUs (AMD EPYC).", "PBEsol relaxation (32 atoms, 24 k-points, spin-polarised, 4 steps): 27 s on 16 vCPUs (AMD EPYC).", "PBEsol single point with band energies, 2 runs (32 atoms, 90 k-points, spin-polarised): 53 s (bands at 30 k-points) and 68 s (bands at 46 k-points) on 16 vCPUs (AMD EPYC).", "PBEsol DFPT permittivity and Born charges with their ground state (32 atoms, 24 k-points, further k-points of its own for the field's response, spin-polarised): 97 s on 16 vCPUs (AMD EPYC).", "phono3py and FourPhonon, phonon Boltzmann transport with three-phonon scattering and randomly sampled four-phonon processes, after a fit of force constants to given forces (32 atoms, 175 three-phonon q-points): 7.2 min on 16 vCPUs (Intel Xeon).", "Together these used 14 vCPU-hours."]}}